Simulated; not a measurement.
{"formula": "CsGdZnTe3", "space_group": "Cmcm", "property": "the gap and the moments in a hybrid functional", "method": {"name": "a hybrid functional, starting from the crystal as relaxed in r²SCAN+rVV10", "program": "dft", "settings": {"hybrid": "PBE0"}, "run_in": "PBE0", "as_run": ["The DFT code calculated the crystal as relaxed in r²SCAN+rVV10, with no atom moved and in its magnetic order, in PBE0, which has 25% exact exchange at every range, with the rest of exchange and correlation from PBE."], "in_general": "Bands and any moments are made self-consistent in the hybrid from the ground state's magnetic order, with atoms held and without spin–orbit coupling. The less a crystal screens, the more exact exchange it needs. In our tests against 125 nonmagnetic solids' measured gaps, HSE06 was mostly nearer where PBE0 gave under 5 eV, which averaged 0.5 too wide. PBE0 was nearer above. Beyond 6.5 eV both fell short. The DFT code gives the levels and the moments, and our own scripts find the band edges among them.", "caveats": ["Spin–orbit coupling, which is left out, may narrow this gap. In our tests on 257 tellurides, pooled over methods from PBE and r²SCAN to hybrids and G₀W₀, it took 0.2 eV off the gap in the median, and up to 0.6."]}, "notes": ["The DFT code calculated the crystal as relaxed in r²SCAN+rVV10, with no atom moved and in its magnetic order, in PBE0, which has 25% exact exchange at every range, with the rest of exchange and correlation from PBE."], "structure": {"cell": {"a": 4.413, "b": 16.711, "c": 11.714}, "sites": [["Cs", "4c", 0, 0.2563, 0.25], ["Gd", "4a", 0, 0, 0], ["Zn", "4c", 0, 0.5403, 0.25], ["Te", "4c", 0, 0.9419, 0.25], ["Te", "8f", 0, 0.376, 0.5592]], "relaxed_in": "r²SCAN+rVV10", "starting_structure": "a measured one from the Crystallography Open Database"}, "values": {"band_gap_by_PBE0_in_eV": 2.76}, "notes_on_the_results": {"notes": ["Band gap (PBE0): 2.76 eV, indirect. The least direct gap is 2.80 eV. That is in the zone of the magnetic cell, which is twice as large as the crystal's primitive cell and folds its bands. Spin–orbit coupling, which is left out, may narrow this gap. In our tests on 257 tellurides, pooled over methods from PBE and r²SCAN to hybrids and G₀W₀, it took 0.2 eV off the gap in the median, and up to 0.6. r²SCAN+rVV10's own gap is 1.79 eV, and direct.", "Moments in PBE0: Gd 7.04 (7.02 before) μB, with a net moment of 0.00 μB per formula unit."]}, "run_times": {"this_calculation": ["PBE0 single point with band energies (24 atoms, 8 k-points, bands at 4 k-points, spin-polarised): 1.9 min on 32 vCPUs (Intel Xeon)."]}}